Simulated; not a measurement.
{"material": "amorphous C₅₇Si₂₇H₁₆ at 2.452 g/cm³", "family": "covalent amorphous films", "design": {"base": "C", "second": "Si", "second_percent": 27, "third": "H", "third_percent": 16, "fourth": null, "fourth_percent": 0, "packing": 94}, "nominal_atomic_percent": {"C": 57.0, "H": 16.0, "Si": 27.0}, "method": "One cell of this glass, which learned potentials quenched from the melt and DFT then relaxed. One cell's values scatter about the glass's. Springs hindered gas molecules from forming while it was hot, and where there is Si they also hinder any O from bonding to C or H. The density is an input. So fast a quench leaves far more dangling bonds than a real film has, and the composition may really crystallise or unmix. VASP then calculated the cells in r²SCAN+rVV10 at one k-point, without spin. A cell counts as relaxed if no force is over 0.15 eV/Å. A learned potential proposes how the ions follow a strain or a field, and directions in which it slides are pinned. That can leave one cell's modulus a fifth too high. The moduli are Voigt's averages, an upper bound. Neighbours are counted within 0.4 Å of the sum of their covalent radii but not across four-membered rings, and their means are over the atoms other than hydrogen. The mean bond length averages each kind of bond's median, and leaves out bonds to hydrogen. The formation energy is from the elements' crystals and molecules, whose runs had their own cutoff and k-meshes, with no correction. The electrons' responses are plain r²SCAN's. The spectrum is of independent electrons on a finer mesh, with the empty bands raised by HSE06's shift. The index is at 633 nm, from ε∞ in a finite field, with that spectrum's dispersion. A defect's absorption can pull a cell's index below √ε∞.", "check_against_measurements": {"summary": "Against measurements on deposited films, at their measured densities, this method's mean error, and its root-mean-square error in a change, were: Young's modulus 15% high and 31% (9 cases, and 4 with no value); index 31% high and 76% (10 cases, and 7 with no value); dielectric constant κ 4% low and 23% (13 cases, and 1 with no value). Over amorphous materials of all sorts, they were 1% high and 2% for 50 bond lengths, and 1% high and 13% for 53 coordination numbers. The index did no better than predicting no change. No formation energy or thermal conductivity was compared.", "properties": {"Young's modulus": {"bar": "missed, with an error in a change of 31%, against a bar of 22% and 143% for predicting no change", "least_change_taken_as_resolved": "37%"}, "dielectric constant κ": {"bar": "missed, with an error in a change of 23%, against a bar of 15% and 40% for predicting no change", "least_change_taken_as_resolved": "27%"}, "mean bond length": {"bar": "missed, with an error in a change of 2.7% among films, against a bar of 2% and 22% for predicting no change", "least_change_taken_as_resolved": "4%"}, "mean coordination number": {"bar": "missed, with an error in a change of 13% (15% among films), against a bar of 10% and 69% for predicting no change", "least_change_taken_as_resolved": "17%"}}, "failed": {"refractive index": "an error in a change of 76%, against a bar of 3.5% and 18% for predicting no change"}}, "atoms_in_the_cell": {"C": 64, "H": 18, "Si": 30}, "density_g_per_cm3": 2.452, "youngs_modulus_gpa": 165.664, "mean_coordination": 3.574, "mean_bond_length_angstrom": 1.76, "formation_energy_ev_per_atom": 0.36, "pressure_gpa": 5.348, "bulk_modulus_gpa": 126.879, "shear_modulus_gpa": 64.592, "hse06_gap_between_levels_at_gamma_ev": 0.661, "failures": ["It gave no response to a field. Its ε∞ was very uneven or far too large, as a level in the gap can make it, and is left out."], "structure_from_the_learned_potential": {"cubic_cell_side_angstrom": 10.334, "positions_angstrom": {"C": [[1.749, 4.625, 8.168], [8.092, 8.218, 0.047], [8.714, 5.194, 6.101], [1.144, 7.471, 6.931], [7.361, 1.154, 7.257], [8.715, 1.722, 4.512], [7.317, 9.493, 4.929], [4.333, 7.907, 0.24], [6.972, 4.394, 0.456], [6.632, 5.806, 7.141], [7.976, 7.401, 2.461], [5.869, 6.968, 7.726], [6.728, 7.92, 8.447], [7.92, 6.292, 6.555], [5.918, 1.764, 3.605], [4.477, 4.661, 6.346], [8.237, 4.259, 8.274], [3.801, 5.667, 7.313], [8.256, 3.797, 0.279], [1.91, 10.268, 8.161], [4.445, 2.799, 8.213], [4.919, 2.665, 3.523], [7.389, 0.915, 8.543], [7.613, 0.74, 9.822], [4.48, 3.127, 6.756], [10.108, 2.247, 7.768], [1.64, 1.275, 2.662], [3.434, 3.198, 10.261], [5.84, 5.097, 5.952], [3.398, 7.766, 1.37], [9.82, 3.151, 6.749], [3.748, 8.063, 8.119], [8.949, 4.221, 7.052], [8.909, 4.85, 4.714], [8.736, 3.524, 9.342], [6.565, 4.439, 1.832], [7.567, 4.623, 4.094], [5.687, 7.733, 0.462], [3.712, 8.492, 9.4], [10.006, 7.869, 4.187], [5.437, 9.413, 2.669], [2.98, 0.715, 2.044], [6.366, 4.949, 9.618], [0.258, 5.941, 9.583], [6.74, 8.032, 9.897], [4.534, 6.914, 7.691], [2.564, 9.642, 5.404], [7.036, 4.961, 8.397], [10.226, 5.445, 2.202], [9.969, 10.021, 6.229], [4.575, 1.633, 8.892], [0.724, 0.286, 3.364], [1.013, 4.822, 9.427], [3.13, 0.766, 0.561], [4.058, 1.801, 10.31], [8.456, 7.537, 6.772], [2.686, 8.719, 4.174], [7.914, 8.312, 7.843], [6.275, 4.872, 4.637], [8.653, 7.645, 1.171], [9.649, 2.476, 9.068], [3.221, 4.995, 8.567], [3.812, 3.756, 9.083], [7.649, 4.094, 2.743]], "H": [[1.75, 3.589, 7.828], [5.443, 5.488, 9.731], [5.288, 2.658, 6.203], [3.792, 1.317, 2.44], [4.929, 1.87, 0.655], [3.158, 5.76, 9.343], [6.867, 0.36, 0.176], [5.694, 10.067, 1.827], [3.958, 2.373, 3.96], [4.919, 10.333, 5.314], [3.571, 2.654, 6.345], [5.566, 6.838, 3.263], [3.41, 10.321, 5.501], [2.583, 0.777, 7.931], [6.777, 2.029, 6.975], [6.866, 8.763, 5.602], [4.994, 0.708, 8.522], [4.684, 7.31, 5.214]], "Si": [[1.058, 0.474, 5.198], [3.426, 7.037, 4.474], [9.274, 3.855, 1.777], [0.507, 2.095, 1.374], [5.852, 0.006, 4.197], [1.922, 5.797, 6.692], [1.565, 8.233, 1.071], [2.424, 8.848, 7.072], [9.248, 0.567, 3.04], [10.221, 6.68, 0.868], [1.796, 3.758, 0.478], [8.315, 0.453, 5.817], [10.014, 8.175, 5.982], [0.276, 7.376, 8.537], [7.6, 2.21, 3.143], [1.684, 2.856, 3.962], [1.612, 4.811, 2.518], [2.987, 4.701, 4.986], [2.409, 9.793, 9.876], [9.134, 9.017, 9.066], [1.037, 8.782, 3.284], [3.502, 6.136, 2.428], [9.471, 0.959, 10.131], [0.212, 0.466, 7.777], [9.284, 6.292, 3.513], [8.459, 8.831, 3.624], [5.15, 4.515, 3.043], [6.163, 7.722, 2.267], [9.916, 3.091, 4.913], [3.601, 9.269, 2.597]]}}, "structure_relaxed_by_dft": {"cubic_cell_side_angstrom": 10.334, "positions_angstrom": {"C": [[1.755, 4.664, 8.194], [8.099, 8.272, 0.017], [8.709, 5.13, 6.125], [1.103, 7.464, 6.915], [7.404, 1.197, 7.291], [8.721, 1.705, 4.456], [7.32, 9.508, 4.896], [4.36, 7.852, 0.215], [6.943, 4.336, 0.485], [6.638, 5.771, 7.17], [7.983, 7.426, 2.451], [5.867, 6.94, 7.718], [6.715, 7.924, 8.421], [7.931, 6.235, 6.553], [5.984, 1.76, 3.455], [4.46, 4.66, 6.336], [8.239, 4.234, 8.304], [3.798, 5.669, 7.287], [8.253, 3.701, 0.347], [1.844, 10.212, 8.212], [4.358, 2.798, 8.18], [4.956, 2.639, 3.462], [7.398, 0.949, 8.581], [7.539, 0.803, 9.884], [4.492, 3.131, 6.732], [10.104, 2.163, 7.899], [1.739, 1.262, 2.724], [3.5, 3.276, 10.291], [5.838, 5.091, 5.948], [3.434, 7.665, 1.358], [9.799, 3.036, 6.819], [3.752, 8.056, 8.109], [8.926, 4.132, 7.082], [8.934, 4.824, 4.735], [8.781, 3.566, 9.378], [6.555, 4.479, 1.823], [7.596, 4.661, 4.098], [5.711, 7.697, 0.429], [3.735, 8.482, 9.399], [10.013, 7.92, 4.154], [5.462, 9.378, 2.628], [3.017, 0.641, 2.071], [6.361, 4.915, 9.639], [0.182, 5.931, 9.573], [6.744, 8.048, 9.854], [4.533, 6.9, 7.676], [2.562, 9.661, 5.432], [7.018, 4.924, 8.419], [10.249, 5.51, 2.22], [9.971, 10.049, 6.222], [4.416, 1.622, 8.855], [0.749, 0.301, 3.355], [1.039, 4.874, 9.462], [2.849, 0.857, 0.539], [3.918, 1.818, 10.273], [8.453, 7.503, 6.725], [2.721, 8.719, 4.214], [7.894, 8.304, 7.779], [6.281, 4.873, 4.641], [8.659, 7.696, 1.154], [9.674, 2.507, 9.187], [3.232, 5.034, 8.563], [3.813, 3.79, 9.073], [7.665, 4.175, 2.735]], "H": [[1.721, 3.627, 7.842], [5.444, 5.471, 9.762], [5.368, 2.681, 6.261], [3.883, 1.24, 2.355], [4.81, 1.702, 0.585], [3.197, 5.806, 9.339], [6.779, 0.282, 0.131], [5.686, 10.021, 1.764], [4.044, 2.332, 3.985], [4.896, 0.095, 5.206], [3.641, 2.626, 6.233], [5.54, 6.755, 3.14], [3.412, 0.005, 5.547], [2.48, 0.747, 7.961], [6.976, 2.175, 7.049], [6.854, 8.766, 5.555], [4.825, 0.686, 8.489], [4.786, 7.315, 5.21]], "Si": [[1.042, 0.499, 5.217], [3.481, 7.045, 4.543], [9.353, 3.876, 1.859], [1.08, 1.771, 1.026], [5.882, 0.026, 4.119], [1.908, 5.811, 6.694], [1.616, 8.175, 1.086], [2.389, 8.836, 7.092], [9.3, 0.611, 2.916], [10.23, 6.72, 0.862], [1.859, 3.864, 0.531], [8.315, 0.463, 5.8], [10.014, 8.209, 5.941], [0.072, 7.29, 8.419], [7.672, 2.293, 3.082], [1.716, 2.81, 4.042], [1.611, 4.827, 2.577], [2.894, 4.695, 5.003], [2.408, 9.726, 9.876], [9.103, 9.07, 8.981], [1.082, 8.791, 3.274], [3.496, 6.139, 2.5], [9.01, 1.688, 0.457], [0.11, 0.347, 7.887], [9.278, 6.333, 3.508], [8.471, 8.882, 3.568], [5.155, 4.493, 3.051], [6.181, 7.693, 2.218], [9.935, 3.04, 4.954], [3.631, 9.214, 2.612]]}}, "run_times": ["melt and quenches on learned NEPs in LAMMPS, and an anneal on PET-MAD-S 1.6, 6 runs (111 to 114 atoms): 7,466 to 10,646 s each on 4 vCPUs (AMD EPYC).", "r²SCAN+rVV10 relaxation in VASP, 6 runs (111 to 114 atoms): 311 to 861 s each on 16 vCPUs (AMD EPYC, Intel Xeon).", "r²SCAN response to a field in VASP, with no result, 2 runs: 60 to 75 s each on 16 vCPUs (AMD EPYC, Intel Xeon).", "r²SCAN+rVV10 elastic constants in VASP, 6 runs (111 to 114 atoms): 592 to 1,262 s each on 16 vCPUs (AMD EPYC, Intel Xeon).", "HSE06 levels in VASP, 4 runs (111 to 114 atoms): 69 to 834 s each on 16 vCPUs (AMD EPYC, Intel Xeon).", "r²SCAN optical spectrum in VASP, 4 runs (111 to 114 atoms): 361 to 676 s each on 16 vCPUs (AMD EPYC, Intel Xeon).", "r²SCAN response to a field in VASP, 2 runs (111 to 112 atoms): 955 to 1,531 s each on 16 vCPUs (Intel Xeon).", "a step, with no result: 8,208 s on 16 vCPUs (AMD EPYC).", "r²SCAN+rVV10 force constants in VASP, 2 runs (111 to 112 atoms): 818 to 976 s each on 16 vCPUs (AMD EPYC)."]}